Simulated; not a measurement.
{"formula": "Li3SbS3", "space_group": "Pna2_1", "property": "electronic permittivity and Born charges", "method": {"name": "HSE06 perturbation theory, with the ions held, on the structure from r²SCAN", "program": "dft", "known_error": "In our tests of HSE06 on 19 crystals without moments, the electronic permittivity was typically 2% from the measured one, and at worst 35% too low."}, "notes": ["The indices and the reflectance, at normal incidence, hold well below the gap and above the vibrations, and the polarisability is by Clausius and Mossotti's relation. A single permittivity is a mean over directions, and the single index and the reflectance follow from the mean electronic permittivity. The principal indices are listed lowest first, and the birefringence is their spread.", "Tensors have x along a and y in the plane of a and b, and a Born tensor is that of the atom at its site's listed position, with a row for each direction of the field. An element's sites are numbered in the structure's order.", "The structure's stability wasn't tested in HSE06.", "The values leave out spin–orbit coupling.", "The remaining notes are on the crystal's structure and ground state.", "The gap in r²SCAN is typically 20 to 30% too narrow, by our tests."], "caution": "Some of these results are doubtful; see the notes after them.", "values": {"electronic_permittivity": 4.94, "refractive_index": 2.22, "principal_refractive_indices": [2.122, 2.226, 2.316], "birefringence": 0.194, "reflectance_below_the_gap": 0.144, "electronic_polarisability_Å3_per_formula_unit": 18.7, "electronic_permittivity_tensor": [[4.5, 0, 0], [0, 4.96, 0], [0, 0, 5.36]], "born_charges_e": [{"site": "Li1", "mean": 1.13, "tensor": [[1.15, 0.06, 0.19], [0.15, 0.94, -0.23], [0.06, -0.29, 1.29]]}, {"site": "Li2", "mean": 1.15, "tensor": [[1.09, -0.05, 0.06], [0.3, 1.22, 0.13], [-0.04, -0.23, 1.14]]}, {"site": "Li3", "mean": 1.14, "tensor": [[1.09, -0.05, 0.04], [0.28, 1.26, -0.08], [-0.06, 0.17, 1.08]]}, {"site": "Sb", "mean": 2.42, "tensor": [[1.88, 0.32, -0.03], [0.24, 2.39, -0.05], [-0.05, -0.03, 2.99]]}, {"site": "S1", "mean": -1.96, "tensor": [[-2.12, 0.47, 0], [0.73, -2.04, 0.03], [-0.01, 0.03, -1.71]]}, {"site": "S2", "mean": -1.94, "tensor": [[-1.55, -0.07, 0], [-0.29, -1.92, 0.64], [0.3, 0.8, -2.34]]}, {"site": "S3", "mean": -1.95, "tensor": [[-1.54, -0.07, -0.1], [-0.39, -1.85, -0.62], [-0.55, -0.66, -2.45]]}]}, "structure": {"cell": {"a": 8.005, "b": 6.796, "c": 10.128}, "sites": [["Li", "4a", 0.06, 0.0436, 0], ["Li", "4a", 0.0888, 0.3458, 0.4585], ["Li", "4a", 0.2431, 0.3747, 0.1588], ["Sb", "4a", 0.2368, 0.3948, 0.7751], ["S", "4a", 0.0368, 0.1384, 0.2663], ["S", "4a", 0.1607, 0.696, 0.4583], ["S", "4a", 0.178, 0.7041, 0.0818]], "relaxed_in": "r²SCAN", "starting_structure": "a calculated one from the Materials Project"}, "ground_state": {"method": "r²SCAN", "program": "dft", "energy_above_hull_meV_per_atom": 0, "magnetic_order": "none"}, "notes_on_the_results": {"notes": ["Those differ slightly, which adds to the error of any difference between the runs, and can by itself fail a check.", "The field's k-mesh was a little too coarse. So HSE06's response is corrected by two thirds of the change that r²SCAN shows from that mesh to a converged one, since HSE06's electronic permittivity changed by about that share in our tests. Uncorrected, the mean electronic permittivity is 4.89.", "The remaining notes are on the crystal's structure and ground state.", "Learned potentials relaxed some other structures of this formula and put them higher, and DFT didn't calculate them, so one may still be lower."]}, "run_times": {"this_property": ["HSE06 single point (28 atoms, 12 k-points): 32 s on 16 vCPUs (Intel Xeon).", "HSE06 DFPT permittivity and Born charges with their ground state (28 atoms, 12 k-points): 19 min on 32 vCPUs (Intel Xeon).", "r²SCAN DFPT permittivity and Born charges with their ground state (28 atoms, 12 k-points): 2.0 min on 16 vCPUs (Intel Xeon).", "r²SCAN DFPT permittivity and Born charges with their ground state (28 atoms, 36 k-points, further k-points of its own for the field's response): 41 s on 16 vCPUs (AMD EPYC).", "Together these used 11 vCPU-hours."]}}